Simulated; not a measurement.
{"formula": "InAl2CrSe6", "space_group": "C2/c", "property": "orbital make-up of the electronic states", "method": {"name": "r²SCAN, with Löwdin's projections of the states", "program": "our DFT code", "known_error": "In our tests on 61 crystals, our DFT code and VASP agreed within 0.05 eV on a centre and 1 point on a share nine times in ten, but another choice of orbitals often changes a share by 10 to 60% of itself, and typically moves a centre by 0.1 eV, or by 0.3 for an early metal's d and 0.7 for a metal's p."}, "notes": ["Our DFT code projects the states on free atoms' orbitals, made orthogonal by Löwdin's method, and our own script averages over energy, so counts and shares are approximate.", "A shell's centre is the mean energy of the middle 80% of its filled states, over all its element's atoms, and its marks are the means around their 10% and 90% points. Its count includes its share of the bonds, so a formally empty shell has one too.", "Energies are from the valence-band top, and states are counted down to −17 eV. A shell may have gaps between its marks, so its centre is a mean and needn't be a level. Weight in a distant band can pull a mark far out, and the centre too.", "The shares of the highest filled and the lowest empty state are means over any states that are degenerate with them. Those within 0.3 eV can differ, since a flatter band nearby can outweigh that state.", "The rest of the states lies in shells that aren't named, such as most elements' outer s, or in no orbital, as between the atoms. Most metals' empty p shells aren't projected on, so their neighbours' counts and shares take in part of that weight.", "These states are calculated without spin–orbit coupling, which would split In 5p and Se 4p.", "The remaining notes are on the crystal's structure and ground state.", "r²SCAN can choose the wrong magnetic order, or give one to a crystal that really has none."], "caution": "The crystal's structure or ground state is in some doubt; see the notes after the results.", "structure": {"cell": {"a": 12.554, "b": 11.523, "c": 6.676, "beta": 101.78}, "sites": [["In", "4e", 0, 0.2321, 0.25], ["Al", "8f", 0.1906, 0.0931, 0.7986], ["Cr", "4e", 0, 0.5888, 0.25], ["Se", "8f", 0.1097, 0.4198, 0.1179], ["Se", "8f", 0.128, 0.2678, 0.6216], ["Se", "8f", 0.1322, 0.0771, 0.1114]], "relaxed_in": "r²SCAN", "starting_structure": "a calculated one from the Alexandria database"}, "values": {"filled_shells": {"In 5s": {"electrons_per_atom": 1.0, "centre_eV": -6.1, "lower_mark_eV": -11.9, "upper_mark_eV": -2.9}, "In 5p": {"electrons_per_atom": 1.6, "centre_eV": null, "lower_mark_eV": null, "upper_mark_eV": -1.8}, "Al 3p": {"electrons_per_atom": 1.6, "centre_eV": null, "lower_mark_eV": null, "upper_mark_eV": -1.9}, "Cr 3d": {"electrons_per_atom": 4.7, "centre_eV": -2.25, "lower_mark_eV": -4.2, "upper_mark_eV": -1.2}, "Se 4p": {"electrons_per_atom": 4.6, "centre_eV": -2.59, "lower_mark_eV": -5.2, "upper_mark_eV": -0.6}}, "shares_within_0.3_eV_of_the_valence_band_top_percent": {"Se 4p": 92, "Cr 3d": 3, "Al 3p": 1, "In 5p": 1, "In 5s": 1, "the rest": 3}, "shares_within_0.3_eV_of_the_conduction_band_bottom_percent": {"Cr 3d": 52, "Se 4p": 31, "Al 3p": 4, "In 5s": 1, "In 5p": 1, "the rest": 11}, "shares_of_the_highest_filled_state_percent": {"Se 4p": 95, "Cr 3d": 3, "the rest": 2}, "shares_of_the_lowest_empty_state_percent": {"Cr 3d": 56, "Se 4p": 24, "Al 3p": 4, "In 5p": 1, "In 5s": 1, "the rest": 14}}, "ground_state": {"method": "r²SCAN", "program": "our DFT code", "energy_above_hull_meV_per_atom": 78, "magnetic_order": "antiferromagnetic"}, "notes_on_the_results": {"notes": ["Part of In 5p lies far down, among the s bands, which pull its lower mark down to −13.2 eV, and can pull its centre too, which comes out at −5.91 eV, so neither is given as a value.", "Part of Al 3p lies far down, among the s bands, which pull its lower mark down to −13.1 eV, and can pull its centre too, which comes out at −6.07 eV, so neither is given as a value.", "The remaining notes are on the crystal's structure and ground state.", "Without a U, the gap in r²SCAN of a compound with moments on an open d shell can be several times too narrow."]}, "run_times": {"this_property": ["Our DFT code, r²SCAN single point with density of states (40 atoms, 36 k-points, 225-point k-mesh for the density of states, spin-polarised): 6.2 min on 16 vCPUs (Intel Xeon)."]}}